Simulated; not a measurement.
{"formula": "Ag2CdZn3Ga2S8", "space_group": "P1", "property": "refractive index and optical absorption", "method": {"name": "r²SCAN by independent particles, moved to HSE06's gap, without excitons, local fields, phonons or spin–orbit coupling", "program": "dft", "known_error": "In our tests on 54 crystals with direct gaps over 1.2 eV, it missed the refractive index measured below the gap by 3% on average, while Abbe numbers were about a quarter too high, and absorption near the edge was often only half the measured."}, "notes": ["The onsets share the error of HSE06's gap. In our tests on 80 compounds of Cu or Ag, HSE06 missed the measured gap by 0.35 eV on average, and was usually too narrow.", "The remaining notes are on the crystal's structure and ground state.", "r²SCAN puts Cu's and Ag's filled d levels too high, so such a compound's gap is typically 0.6 to 1.1 eV too narrow, and can close."], "structure": {"cell": {"a": 6.422, "b": 6.682, "c": 7.917, "alpha": 90.14, "beta": 90.05, "gamma": 89.85}, "sites": [["Ag", "1a", 0, 0, 0], ["Ag", "1a", 0.488, 0.3205, 0.5145], ["Cd", "1a", 0.9904, 0.5001, 0.2603], ["Zn", "1a", 0.4888, 0.8415, 0.2555], ["Zn", "1a", 0.4868, 0.8332, 0.7582], ["Zn", "1a", 0.9889, 0.4997, 0.7579], ["Ga", "1a", 0.4897, 0.3446, 1.0029], ["Ga", "1a", 0.985, 0.988, 0.5136], ["S", "1a", 0.3423, 0.9649, 0.5085], ["S", "1a", 0.3533, 0.5069, 0.7746], ["S", "1a", 0.3851, 0.505, 0.2426], ["S", "1a", 0.3914, 0.0132, 0.0056], ["S", "1a", 0.844, 0.3526, 0.9932], ["S", "1a", 0.8522, 0.8549, 0.2726], ["S", "1a", 0.8528, 0.8232, 0.7412], ["S", "1a", 0.8839, 0.3141, 0.5239]], "relaxed_in": "r²SCAN", "starting_structure": "a calculated one from the Materials Project"}, "values": {"refractive_index_at_long_wavelengths": 2.34, "electronic_permittivity": 5.49, "refractive_index_at_589_nm": 2.47, "refractive_index_at_589_nm_by_polarisation": {"nearly perpendicular to the ac plane": 2.46, "at 8° from c": 2.46, "at 5° from a": 2.48}, "birefringence_at_long_wavelengths": 0.024, "birefringence_at_589_nm": 0.025, "abbe_number": null, "onset_of_direct_absorption_at_1_per_μm_eV": 2.73, "onset_above_band_gap_eV": 0.07, "onset_of_direct_absorption_at_10_per_μm_eV": 4.11, "direct_absorption_at_589_nm_per_μm": 0, "efficiency_of_an_ideal_solar_cell_0.5_μm_thick_by_direct_absorption_percent": 8.1}, "ground_state": {"method": "r²SCAN", "program": "dft", "energy_above_hull_meV_per_atom": 8, "magnetic_order": "none"}, "notes_on_the_results": {"notes": ["Every transition is moved up by 0.67 eV, which makes the least direct gap 2.67 eV, as in HSE06. That is also its band gap.", "The transition across r²SCAN's least direct gap, at Γ, is allowed: its Kane energy 2|p|²/m is 2.4 eV, as a mean over polarisations. Another strong transition lies only 0.09 eV higher, and isn't counted.", "Some polarisation reaches 1 per μm at 2.69 eV, and at 2.80 eV all of them do, a spread of 0.11 eV.", "Up to 10 eV, the mean ε₂, smoothed, has a peak of 8.6 at 7.3 eV.", "The mean index rises by 0.1221 from 656 to 486 nm, for an Abbe number of 12.0, which doesn't count, since the crystal absorbs at or near those wavelengths.", "Sunlight (AM1.5G) offers 4.3 mA/cm² above the band gap of 2.67 eV, of which a film 500 nm thick on a mirror, with no reflection at its front, absorbs 3.7. With only the radiative loss of a perfect absorber with that gap, a film's efficiency would be 8.1%."]}, "run_times": {"this_property": ["HSE06 single point with band energies (16 atoms, 36 k-points, bands at 1 k-point): 3.2 min on 16 vCPUs (AMD EPYC).", "r²SCAN single point with independent-particle optics (16 atoms, 54 k-points, 65 empty bands): 20 min on 4 vCPUs (Intel Xeon).", "r²SCAN single point with independent-particle optics (16 atoms, 54 k-points, 1 k-point for the optics, 27 empty bands): 12 s on 16 vCPUs (AMD EPYC).", "Together these used 2.2 vCPU-hours."]}}